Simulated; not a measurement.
{"material": "amorphous SiO₂/largely crystalline HfO₂ with an oxide layer of 50% Dy and 50% Li", "family": "dipole layers between amorphous silica and largely crystalline hafnia", "design": {"dopant": "Li", "codopant": "Dy", "share": 50}, "added_cations_1e14_per_cm2": {"Dy": 3.63, "Li": 3.63}, "method": "Learned potentials made this structure. NEP89 quenched the two films, and PET-MAD relaxed them, and then, with every mass set to 25 u, melted the middle of the stack at 5000 K, held it at 3200 K for 4.5 ps, cooled it to 1400 K in 9 ps and then to 100 K, and relaxed it. r²SCAN in our DFT code at 500 eV (PAW, Γ point, dipole correction) then relaxed it for up to 12 steps, towards 0.12 eV/Å. Atoms tagged 0 stayed where the potentials put them, and those tagged 2 moved as one body. The undoped stacks' and crystalline oxides' values were calculated beforehand in our DFT code, with the same PAW files. A threshold shift is the vacuum step of a blank, which is the same stack with a layer of HfO₂, less this stack's. The learned potential is poor for open 4f shells, so it melted Y in place of Dy, and only the DFT relaxation tells the two apart. There Dy is trivalent, with its 4f electrons held in the core, so their levels are left out of the gap.", "check_against_measurements": "This method missed its check: for six elements, differences between mean shifts were 0.32 V off, where 0.25 was allowed and predicting no change gives 0.44. That supports a large change's direction, and not its size. The other quantities are unchecked. Measured with Dy alone, in other stacks: about −0.25 V from a 1 nm cap, of which an unknown share reached the interface (Van Elshocht et al., Journal of Vacuum Science and Technology B 27, 209, 2009). No measured shift was compared for Li.", "limits": "There is no silicon channel, gate metal or fixed charge, and the layer was put at the interface by hand. The potentials have no explicit long-range electrostatics. PET-MAD's energies favour large dipoles more than r²SCAN's do, so it probably exaggerates differences between layers. The slab's free faces can set its gap. The melt's height is fixed by an assumed volume for each oxide, which the added thickness mostly repeats.", "note": "This is one small glass. Its step scatters from glass to glass by 0.6 to 1.2 V, depending on the layer, so only the mean of many is a prediction. A state's shares are as our DFT code divides it among the atoms, and another division would give other shares.", "caution": "Some of these results are doubtful; see the notes after them.", "zero_of_the_shifts": "The blank only adds HfO₂ to HfO₂, which should shift nothing, yet its vacuum step lies 0.26 ± 0.05 V from that of the stack with no layer, for an unknown cause. So the zero of these shifts is unsure by about that much, and those from the blank were mostly more negative than the measured ones.", "threshold_shift_of_all_cells_V": {"mean": -0.614, "standard_error": 0.071, "cells": 128, "mean_from_the_stack_with_no_layer": -0.349}, "r2SCAN": {"vacuum_step_hafnia_less_silica_eV": 0.737, "slab_gap_eV": 2.303, "highest_filled_state_shares": {"Si": 0.0, "O": 0.94, "Hf": 0.04, "Dy": 0.01, "Li": 0.02}, "lowest_empty_state_shares": {"Si": 0.47, "O": 0.52, "Hf": 0.0, "Dy": 0.0, "Li": 0.01}, "threshold_shift_V": -2.532, "largest_force_left_eV_per_angstrom": 0.081, "dopants": {"Dy": {"effective_coordination_number": 5.71, "oxygen_bond_angstrom": 2.291, "share_of_its_oxygens_on_Si": 0.33, "share_of_its_oxygens_on_Hf": 0.67}, "Li": {"effective_coordination_number": 2.64, "oxygen_bond_angstrom": 1.928, "share_of_its_oxygens_on_Si": 0.75, "share_of_its_oxygens_on_Hf": 0.25}}, "Si_O_Si_bridges": 44, "oxygens_on_one_Si": 7, "O_O_bonds": 0}, "structure_from_the_learned_potentials": {"cell_angstrom": [10.5, 10.5, 28.0], "elements": "Si O O Si O O Si O O O O O O O O O O O Si Si O Si O O O O Si Si O O Si O O Si Si O Si O Si Si O O O O Si Si O O O O O O O Si Si O O O Si Si Si O O Si O O O Si O O O Si O O O O Hf O O O O Hf O O O O Hf O O O O O O Hf O Hf O O Hf O O O O Hf Hf Hf Hf Hf O Hf Hf Hf Hf O Hf Hf Hf O Hf O O O O Hf O Hf O O O O O O O O O O Hf O O Hf O Hf O O O Dy O O O Li O O Li O Li Dy O Li Dy Dy", "tags": "0010011010001101100100001001101110110010011110000110110111001001011101011112112111121122221212222122122211212111212211221112211122121222112221121111111111111111", "positions_angstrom": [[9.808, 4.388, 5.898], [6.827, 3.411, 7.692], [9.636, 6.697, 11.887], [0.954, 9.727, 6.345], [6.502, 7.398, 5.349], [4.95, 6.753, 9.771], [3.05, 4.523, 9.097], [2.878, 5.903, 8.254], [8.566, 7.549, 9.675], [0.759, 0.532, 5.36], [5.803, 4.938, 5.901], [9.678, 7.114, 7.353], [2.278, 5.529, 14.397], [4.701, 0.04, 10.92], [9.866, 4.404, 7.512], [3.053, 8.326, 9.161], [9.749, 1.426, 11.949], [4.779, 7.23, 7.186], [6.358, 0.833, 6.333], [8.941, 0.374, 11.112], [8.28, 4.0, 5.504], [10.03, 7.358, 5.79], [0.396, 3.266, 5.405], [7.738, 0.859, 7.232], [6.095, 4.462, 10.169], [0.888, 8.255, 5.664], [6.811, 3.658, 6.095], [9.699, 7.897, 10.801], [1.97, 10.043, 10.752], [4.859, 0.7, 7.049], [0.044, 4.253, 8.916], [2.823, 7.903, 11.907], [5.438, 2.221, 12.133], [3.263, 0.778, 7.484], [5.83, 3.384, 8.984], [3.488, 4.827, 10.61], [3.914, 7.117, 8.529], [10.159, 9.804, 7.367], [5.942, 1.135, 11.018], [6.037, 6.415, 6.544], [4.265, 3.652, 8.51], [8.9, 4.431, 12.858], [6.029, 1.903, 9.597], [1.553, 3.814, 9.019], [5.0, 5.493, 10.855], [0.844, 1.93, 6.21], [7.196, 6.24, 7.703], [6.655, 10.052, 5.352], [10.175, 5.834, 5.223], [2.856, 1.802, 11.546], [9.75, 4.621, 10.206], [2.39, 1.992, 6.773], [0.688, 7.837, 10.163], [3.189, 0.553, 10.547], [7.415, 8.677, 5.746], [9.367, 9.316, 11.461], [0.988, 4.745, 12.16], [3.171, 1.08, 9.042], [9.21, 0.554, 7.879], [8.287, 7.394, 8.121], [1.901, 4.285, 13.473], [6.299, 2.237, 5.488], [8.869, 8.301, 5.102], [2.162, 8.42, 10.566], [10.222, 1.77, 7.41], [6.224, 3.935, 15.332], [7.311, 0.416, 11.386], [3.917, 2.284, 12.726], [7.6, 8.695, 7.389], [9.107, 0.541, 9.473], [2.43, 9.941, 7.013], [9.932, 5.093, 11.867], [6.25, 5.319, 19.209], [9.667, 5.379, 19.171], [6.216, 7.762, 18.438], [6.246, 8.957, 22.887], [6.266, 8.347, 16.326], [2.784, 5.384, 19.218], [2.748, 8.96, 22.889], [7.828, 3.042, 17.762], [9.805, 0.057, 19.263], [9.764, 9.349, 17.559], [3.75, 0.554, 16.903], [4.492, 6.554, 20.884], [9.873, 2.565, 18.965], [2.253, 9.615, 15.112], [4.491, 2.556, 22.46], [9.744, 6.518, 22.845], [0.994, 9.279, 21.075], [2.744, 3.705, 22.898], [8.464, 0.327, 17.096], [6.242, 1.263, 22.831], [2.69, 0.036, 19.227], [2.745, 10.394, 21.355], [0.987, 1.308, 20.875], [6.246, 10.394, 21.358], [4.49, 1.304, 20.875], [6.114, 10.066, 15.48], [9.746, 10.398, 21.361], [9.746, 8.962, 22.893], [0.983, 5.289, 17.331], [4.495, 9.277, 21.069], [7.995, 1.307, 20.879], [4.496, 7.81, 22.465], [8.12, 1.321, 18.723], [6.29, 4.278, 17.462], [0.992, 2.556, 22.465], [2.643, 4.085, 17.491], [6.239, 3.705, 22.888], [0.966, 6.765, 18.731], [8.039, 6.801, 18.69], [9.761, 4.008, 17.474], [7.997, 7.81, 22.466], [9.71, 7.922, 19.05], [6.243, 5.145, 21.364], [2.743, 5.146, 21.371], [4.383, 6.812, 18.663], [0.847, 8.079, 17.096], [0.995, 7.812, 22.47], [9.742, 1.266, 22.836], [7.995, 5.491, 17.093], [0.928, 0.177, 17.167], [2.814, 2.619, 18.886], [9.744, 5.148, 21.372], [7.998, 6.556, 20.883], [2.587, 9.222, 17.022], [6.244, 0.405, 19.191], [6.225, 6.792, 15.052], [7.995, 4.03, 21.078], [7.998, 9.279, 21.073], [4.422, 5.358, 17.142], [2.745, 6.517, 22.842], [1.204, 2.852, 13.858], [2.74, 1.263, 22.826], [0.994, 4.032, 21.083], [6.248, 6.515, 22.836], [4.359, 1.192, 18.792], [4.271, 8.057, 16.834], [4.49, 4.028, 21.073], [7.993, 2.559, 22.465], [9.742, 3.707, 22.897], [1.045, 1.46, 18.753], [5.308, 2.565, 17.691], [0.99, 6.559, 20.887], [9.385, 3.874, 15.525], [5.343, 1.538, 15.64], [3.412, 3.253, 15.83], [3.847, 1.327, 13.989], [1.031, 2.771, 17.066], [9.725, 2.956, 13.877], [5.238, 5.955, 12.35], [8.251, 8.107, 16.928], [2.215, 8.387, 13.732], [3.482, 3.811, 13.048], [4.65, 7.768, 12.096], [2.026, 1.43, 15.449], [2.7, 7.884, 18.816], [0.959, 1.832, 12.189], [7.949, 5.229, 14.774], [4.483, 5.289, 14.718]]}, "structure_after_r2SCAN": {"cell_angstrom": [10.5, 10.5, 28.0], "elements": "Si O O Si O O Si O O O O O O O O O O O Si Si O Si O O O O Si Si O O Si O O Si Si O Si O Si Si O O O O Si Si O O O O O O O Si Si O O O Si Si Si O O Si O O O Si O O O Si O O O O Hf O O O O Hf O O O O Hf O O O O O O Hf O Hf O O Hf O O O O Hf Hf Hf Hf Hf O Hf Hf Hf Hf O Hf Hf Hf O Hf O O O O Hf O Hf O O O O O O O O O O Hf O O Hf O Hf O O O Dy O O O Li O O Li O Li Dy O Li Dy Dy", "tags": "0010011010001101100100001001101110110010011110000110110111001001011101011112112111121122221212222122122211212111212211221112211122121222112221121111111111111111", "positions_angstrom": [[9.808, 4.388, 5.898], [6.827, 3.411, 7.692], [9.661, 6.691, 11.871], [0.954, 9.727, 6.345], [6.502, 7.398, 5.349], [4.957, 6.734, 9.737], [3.054, 4.527, 9.102], [2.878, 5.903, 8.254], [8.548, 7.558, 9.673], [0.759, 0.532, 5.36], [5.803, 4.938, 5.901], [9.678, 7.114, 7.353], [2.14, 5.456, 14.319], [4.695, 0.026, 10.883], [9.866, 4.404, 7.512], [3.045, 8.325, 9.143], [9.706, 1.432, 11.911], [4.779, 7.23, 7.186], [6.358, 0.833, 6.333], [8.904, 0.352, 11.104], [8.28, 4.0, 5.504], [10.03, 7.358, 5.79], [0.396, 3.266, 5.405], [7.738, 0.859, 7.232], [6.097, 4.469, 10.164], [0.888, 8.255, 5.664], [6.811, 3.658, 6.095], [9.691, 7.894, 10.794], [1.993, 9.981, 10.792], [4.859, 0.7, 7.049], [0.051, 4.273, 8.911], [2.76, 7.712, 11.848], [5.389, 2.203, 12.126], [3.263, 0.778, 7.484], [5.829, 3.391, 8.992], [3.487, 4.826, 10.608], [3.914, 7.117, 8.529], [10.159, 9.804, 7.367], [5.915, 1.13, 11.013], [6.037, 6.415, 6.544], [4.265, 3.652, 8.51], [8.805, 4.383, 12.725], [6.028, 1.906, 9.594], [1.554, 3.828, 9.005], [4.993, 5.504, 10.848], [0.844, 1.93, 6.21], [7.196, 6.24, 7.703], [6.655, 10.052, 5.352], [10.175, 5.834, 5.223], [2.824, 1.822, 11.429], [9.718, 4.659, 10.16], [2.39, 1.992, 6.773], [0.655, 7.855, 10.1], [3.178, 0.511, 10.535], [7.415, 8.677, 5.746], [9.345, 9.308, 11.457], [0.924, 4.663, 12.096], [3.141, 1.039, 9.031], [9.21, 0.554, 7.879], [8.287, 7.394, 8.121], [1.802, 4.169, 13.43], [6.299, 2.237, 5.488], [8.869, 8.301, 5.102], [2.147, 8.361, 10.552], [10.222, 1.77, 7.41], [6.033, 3.672, 15.166], [7.282, 0.408, 11.381], [3.841, 2.223, 12.674], [7.6, 8.695, 7.389], [9.083, 0.511, 9.464], [2.43, 9.941, 7.013], [9.884, 5.076, 11.826], [6.083, 4.952, 19.012], [9.49, 4.976, 18.959], [6.066, 7.419, 18.298], [6.063, 8.549, 22.67], [6.131, 8.103, 16.218], [2.607, 5.006, 19.012], [2.565, 8.551, 22.672], [7.615, 2.602, 17.511], [9.629, -0.343, 19.042], [9.609, 8.941, 17.352], [3.554, 0.251, 16.665], [4.31, 6.146, 20.667], [9.667, 2.16, 18.733], [2.111, 9.242, 14.921], [4.308, 2.148, 22.244], [9.561, 6.11, 22.628], [0.812, 8.87, 20.858], [2.562, 3.297, 22.681], [8.263, -0.119, 16.889], [6.059, 0.855, 22.614], [2.511, -0.374, 18.977], [2.562, 9.986, 21.138], [0.804, 0.9, 20.659], [6.064, 9.986, 21.142], [4.308, 0.895, 20.658], [5.925, 9.779, 15.285], [9.563, 9.99, 21.144], [9.563, 8.553, 22.676], [0.805, 4.888, 17.126], [4.313, 8.868, 20.852], [7.812, 0.899, 20.662], [4.313, 7.402, 22.248], [7.932, 0.901, 18.504], [6.127, 3.909, 17.298], [0.809, 2.148, 22.248], [2.469, 3.691, 17.337], [6.056, 3.297, 22.671], [0.801, 6.363, 18.523], [7.882, 6.417, 18.512], [9.576, 3.603, 17.264], [7.814, 7.402, 22.249], [9.558, 7.53, 18.852], [6.06, 4.737, 21.147], [2.56, 4.737, 21.154], [4.224, 6.463, 18.492], [0.694, 7.684, 16.878], [0.812, 7.404, 22.253], [9.56, 0.858, 22.619], [7.834, 5.092, 16.923], [0.743, -0.202, 16.936], [2.603, 2.218, 18.722], [9.562, 4.74, 21.155], [7.815, 6.148, 20.666], [2.415, 8.864, 16.839], [6.047, 0.016, 18.942], [6.083, 6.546, 14.972], [7.812, 3.622, 20.861], [7.816, 8.871, 20.856], [4.26, 5.014, 16.989], [2.562, 6.109, 22.625], [1.116, 2.725, 13.739], [2.558, 0.855, 22.609], [0.811, 3.624, 20.866], [6.065, 6.106, 22.619], [4.161, 0.815, 18.586], [4.133, 7.726, 16.663], [4.307, 3.619, 20.856], [7.81, 2.151, 22.248], [9.559, 3.299, 22.681], [0.847, 1.061, 18.544], [5.064, 2.251, 17.533], [0.808, 6.151, 20.671], [9.173, 3.496, 15.316], [5.182, 1.261, 15.478], [3.232, 2.956, 15.648], [3.716, 1.119, 13.804], [0.865, 2.379, 16.869], [9.597, 2.746, 13.626], [5.219, 5.928, 12.347], [8.106, 7.685, 16.728], [1.963, 7.786, 13.748], [3.399, 3.738, 13.015], [4.551, 7.694, 12.39], [1.872, 1.085, 15.257], [2.522, 7.498, 18.609], [0.926, 1.866, 12.043], [7.766, 4.955, 14.656], [4.352, 5.126, 14.714]]}, "notes_on_the_results": {"known_limit": "Where our DFT code holds a lanthanide's 4f shell in the core, it uses pslibrary's PAW files with an added f projector. That projector was set by agreement with VASP, so a repeat in VASP isn't wholly independent. "}, "run_times": ["melt and quench of 2 cells with the learned potential PET-MAD, 64 runs (160 atoms): 2,082 to 7,195 s each on 4 vCPUs (AMD EPYC, Intel Xeon).", "r²SCAN relaxation in our DFT code, 128 runs (160 atoms): 103 to 866 s each on 16 vCPUs (AMD EPYC, Intel Xeon).", "HSE06 single point in our DFT code, 4 runs (160 atoms): 633 to 886 s each on 16 vCPUs (AMD EPYC, Intel Xeon)."]}